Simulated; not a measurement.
{"formula": "NaLaCoWO6", "space_group": "P2_1", "property": "magnetic ground state among collinear orders", "method": {"name": "r²SCAN+U (U = 2.3 eV on Co and 3 eV on W)", "program": "dft", "known_error": "On oxides and halides with a U in our tests, it told rightly whether a magnet has a net moment or is an antiferromagnet in 158 of 184, missed measured ordered moments by 0.3 μB on average, and gave an order to 10 of 11 that really have none. Its competing phases and elements may have used one too. Put on one zero, their energies agreed within 0.13 meV per atom in nine of ten, but about one magnetic run in fifty ended in another state."}, "notes": ["The moments are spins alone, and a site's is that within a sphere whose radius is about 0.4 of its atom's shortest bond.", "A label such as O3 counts that element's sites, in the structure's order.", "The values with spin–orbit coupling rest on a further run, with no atom moved and the spins started along c. All the others leave it out.", "In our tests on oxides, the gap in r²SCAN with a U missed measured ones by 0.5 eV on average, and was about as often too wide as too narrow.", "With a U, an order of the d orbitals can distort a crystal far more than it really does."], "caution": "Some of these results are doubtful; see the notes after them.", "structure": {"cell": {"a": 5.524, "b": 5.552, "c": 7.9, "beta": 90.35}, "sites": [["Na", "2a", 0.2409, 0, 0.4995], ["La", "2a", 0.2542, 0.9418, 0.9987], ["Co", "2a", 0.2514, 0.4725, 0.2544], ["W", "2a", 0.248, 0.4732, 0.7297], ["O", "2a", 0.0215, 0.7696, 0.2785], ["O", "2a", 0.0544, 0.751, 0.7161], ["O", "2a", 0.1752, 0.4874, 0.992], ["O", "2a", 0.3303, 0.4512, 0.5088], ["O", "2a", 0.4612, 0.2099, 0.7995], ["O", "2a", 0.4833, 0.1851, 0.202]], "relaxed_in": "r²SCAN+U (U = 2.3 eV on Co and 3 eV on W)", "starting_structure": "a calculated one from the Open Quantum Materials Database"}, "values": {"magnetic_order": "antiferromagnetic", "kind_of_order_is_decided_in_this_method": true, "net_moment_μB_per_formula_unit": 0.0, "site_moments_μB": {"Co": [2.61, -2.61], "O3": [0.04, -0.04]}, "with_spin_orbit": {"sizes_of_spin_moments_μB": {"Co": 2.6}}, "without_it_on_the_same_k_points": {"sizes_of_spin_moments_μB": {"Co": 2.61}}, "list_of_orders": [{"order": "the ground state's order (spins opposed in all of the Co–Co pairs at 5.49 Å, half at 5.53 Å, none at 5.55 Å and half at 5.61 Å)", "energy_meV_per_magnetic_atom": -4.0}, {"order": "spins opposed in none of the Co–Co pairs at 5.49 Å, all at 5.53 Å, none at 5.55 Å and half at 5.61 Å", "energy_meV_per_magnetic_atom": -2.8}, {"order": "spins opposed in all of the Co–Co pairs at 5.49 Å, half at 5.53 Å, none at 5.55 Å and none at 5.61 Å", "energy_meV_per_magnetic_atom": -2.3}, {"order": "spins opposed in half of the Co–Co pairs at 5.49 Å, 1/4 at 5.53 Å, all at 5.55 Å and half at 5.61 Å", "energy_meV_per_magnetic_atom": -1.7}, {"order": "parallel spins", "energy_meV_per_magnetic_atom": 0}]}, "ground_state": {"method": "r²SCAN+U", "program": "dft", "energy_above_hull_meV_per_atom": 0}, "notes_on_the_results": {"notes": ["By their coarse meshes of k-points, the list's energies can be several meV off.", "The crystal's relaxation began in space group P2_1/m with 20 atoms in the primitive cell, and didn't keep that symmetry.", "Spins are opposed in all of the Co–Co pairs at 5.49 Å and in half at 5.53 Å. The spins form alternating (101) layers, 4.5 Å apart.", "This is the lowest state found from 11 collinear starts. The list's distances and energies, per Co, are from rougher runs with fewer k-points, on the structure relaxed from parallel spins. With the full k-points, and relaxed only where that promised a gain, this state lies 4.0 meV per Co below parallel spins. Relaxing this order promised next to no gain, so its structure is the one to which the parallel start relaxed. The list leaves out further states, from −1.1 up.", "The electrons with a U may settle in several states, and this is the lowest that a search found in this cell. The orbitals with a U have less symmetry than the starting structure, and the atoms were free to follow."]}}